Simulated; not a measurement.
{"material": "amorphous Dy₀.₉Ta₀.₁O₀.₉₇N₀.₄₂ on GaN", "family": "amorphous insulators on GaN and silicon carbide", "design": {"channel": "GaN", "host": "Dy", "guest": "Ta", "share": 0.1, "nitrogen": 0.3}, "what": "one periodic stack of amorphous Dy₀.₉Ta₀.₁O₀.₉₇N₀.₄₂ and GaN(0001), with two interfaces", "formula": "Dy41Ga120Ta4H18N141O49", "method": "Quenched from the melt with the learned potential PET-MAD, and partly relaxed in r²SCAN (our DFT code) with the channel's inner planes held. The barriers use this stack's line-up, HSE06 edges for the channel, and dielectric-dependent PBE0 edges for the vibrating glass. The channel is two mirrored halves, whose backs are capped with hydrogen and face each other across a gap.", "check_against_measurements": {"summary": "Barriers for holes were compared with 18 photoemission values from three groups, mostly of simple oxides on GaN. A change of insulator within one group's values was 0.63 eV off, against 1.03 eV for predicting no change, but among the metal oxides alone it was hardly better than predicting no change. Barriers for electrons failed the same check (1.6 eV off, no better than no change), and oxynitrides, the interface's own dipole and the other properties are unchecked.", "properties": {"barrier for holes": {"bar": "missed, with an error in a change of 0.63 eV, where 0.5 was allowed and predicting no change gives 1.03", "least_change_taken_as_resolved": "0.65 eV"}}, "failed": {"barrier for electrons": "an error in a change of 1.63 eV, against a bar of 0.50 and 1.60 for predicting no change"}}, "known_limit": "Against 12 measured cases on GaN and SiC, ten of this method's conduction edges were within about 0.8 eV, as often high as low. MgO's was about 3 eV too low, and that of an oxide of Al and Ti 1.5 eV too high. So a change in the barrier for electrons between insulators was no better than predicting none. Where our DFT code holds a lanthanide's 4f shell in the core, it uses pslibrary's PAW files with an added f projector. That projector was set by agreement with VASP, so a repeat in VASP isn't wholly independent.", "caveats": ["The learned potential treated Dy as Y. DFT has Dy with its 4f shell in the core, so the edges leave out any 4f levels.", "By our own rule, a cell is partly crystallised if its cations' strongest Bragg peak is over half a perfect crystal's. Glassy ones have 0.15 to 0.4 of it, and some lie between.", "The hybrid's gaps of these glasses can miss those of real films by about 2 eV either way. Silica's is 9.9 eV against a measured 8.9 (Afanas'ev and Stesmans, 2000), and MgO's barriers on GaN are 2.3 eV for holes and 0.1 for electrons, against a measured 1.2 and 2.8 (Supardan and colleagues, 2019)."], "quench_ps": 13.8, "partly_crystallised": false, "strongest_bragg_peak_of_the_cations": 0.42, "barriers_ev": {"electrons": 0.626, "holes": 0.127}, "r2scan_gap_at_one_k_point_ev": 1.591, "largest_force_left_ev_angstrom": 0.141, "structure_from_learned_potential": {"lattice_angstrom": [[9.567, 5.524, 0.0], [-9.567, 5.524, 0.0], [0.0, 0.0, 48.289]], "sites_fractional": [["Ga", 0.9914, 0.4942, 0.5827], ["Ga", 0.1776, 0.8357, 0.5816], ["Ga", 0.005, 0.0066, 0.576], ["Ga", 0.1799, 0.351, 0.5842], ["Ga", 0.3353, 0.6674, 0.5743], ["Ga", 0.3234, 0.1628, 0.5821], ["Ga", 0.5125, 0.4942, 0.5823], ["Ga", 0.6567, 0.8222, 0.5845], ["Ga", 0.5096, 0.0171, 0.5828], ["Ga", 0.6542, 0.352, 0.5802], ["Ga", 0.8433, 0.6773, 0.5814], ["Ga", 0.8394, 0.1707, 0.5848], ["N", 0.1623, 0.6603, 0.5678], ["N", 0.3388, 0.0021, 0.5679], ["N", 0.1642, 0.1779, 0.5671], ["N", 0.3493, 0.5071, 0.567], ["N", 0.5017, 0.8429, 0.5687], ["N", 0.4844, 0.3246, 0.5648], ["N", 0.6718, 0.6679, 0.5682], ["N", 0.8281, 0.9953, 0.57], ["N", 0.6745, 0.1833, 0.5696], ["N", 0.8339, 0.5069, 0.5678], ["N", 0.012, 0.8415, 0.5677], ["N", 0.0047, 0.3362, 0.5691], ["Ga", 0.1641, 0.6653, 0.5268], ["Ga", 0.3348, 0.001, 0.5277], ["Ga", 0.1682, 0.1697, 0.5269], ["Ga", 0.3352, 0.4983, 0.5267], ["Ga", 0.5022, 0.8368, 0.5272], ["Ga", 0.4981, 0.3322, 0.526], ["Ga", 0.6667, 0.6665, 0.5278], ["Ga", 0.8312, 0.9996, 0.5279], ["Ga", 0.6683, 0.1697, 0.5284], ["Ga", 0.8335, 0.5005, 0.5273], ["Ga", 0.0014, 0.8333, 0.5268], ["Ga", 0.001, 0.3334, 0.5285], ["N", 0.0, 0.5, 0.514], ["N", 0.1667, 0.8333, 0.514], ["N", 0.0, 0.0, 0.514], ["N", 0.1667, 0.3333, 0.514], ["N", 0.3333, 0.6667, 0.514], ["N", 0.3333, 0.1667, 0.514], ["N", 0.5, 0.5, 0.514], ["N", 0.6667, 0.8333, 0.514], ["N", 0.5, 0.0, 0.514], ["N", 0.6667, 0.3333, 0.514], ["N", 0.8333, 0.6667, 0.514], ["N", 0.8333, 0.1667, 0.514], ["Ga", 0.0, 0.5, 0.4735], ["Ga", 0.1667, 0.8333, 0.4735], ["Ga", 0.0, 0.0, 0.4735], ["Ga", 0.1667, 0.3333, 0.4735], ["Ga", 0.3333, 0.6667, 0.4735], ["Ga", 0.3333, 0.1667, 0.4735], ["Ga", 0.5, 0.5, 0.4735], ["Ga", 0.6667, 0.8333, 0.4735], ["Ga", 0.5, 0.0, 0.4735], ["Ga", 0.6667, 0.3333, 0.4735], ["Ga", 0.8333, 0.6667, 0.4735], ["Ga", 0.8333, 0.1667, 0.4735], ["N", 0.1667, 0.6667, 0.4602], ["N", 0.3333, 1.0, 0.4602], ["N", 0.1667, 0.1667, 0.4602], ["N", 0.3333, 0.5, 0.4602], ["N", 0.5, 0.8333, 0.4602], ["N", 0.5, 0.3333, 0.4602], ["N", 0.6667, 0.6667, 0.4602], ["N", 0.8333, 1.0, 0.4602], ["N", 0.6667, 0.1667, 0.4602], ["N", 0.8333, 0.5, 0.4602], ["N", 0.0, 0.8333, 0.4602], ["N", 1.0, 0.3333, 0.4602], ["Ga", 0.1667, 0.6667, 0.4197], ["Ga", 0.3333, 1.0, 0.4197], ["Ga", 0.1667, 0.1667, 0.4197], ["Ga", 0.3333, 0.5, 0.4197], ["Ga", 0.5, 0.8333, 0.4197], ["Ga", 0.5, 0.3333, 0.4197], ["Ga", 0.6667, 0.6667, 0.4197], ["Ga", 0.8333, 1.0, 0.4197], ["Ga", 0.6667, 0.1667, 0.4197], ["Ga", 0.8333, 0.5, 0.4197], ["Ga", 0.0, 0.8333, 0.4197], ["Ga", 1.0, 0.3333, 0.4197], ["N", 0.0, 0.5, 0.4064], ["N", 0.1667, 0.8333, 0.4064], ["N", 0.0, 0.0, 0.4064], ["N", 0.1667, 0.3333, 0.4064], ["N", 0.3333, 0.6667, 0.4064], ["N", 0.3333, 0.1667, 0.4064], ["N", 0.5, 0.5, 0.4064], ["N", 0.6667, 0.8333, 0.4064], ["N", 0.5, 0.0, 0.4064], ["N", 0.6667, 0.3333, 0.4064], ["N", 0.8333, 0.6667, 0.4064], ["N", 0.8333, 0.1667, 0.4064], ["Ga", 0.0, 0.5, 0.3659], ["Ga", 0.1667, 0.8333, 0.3659], ["Ga", 0.0, 0.0, 0.3659], ["Ga", 0.1667, 0.3333, 0.3659], ["Ga", 0.3333, 0.6667, 0.3659], ["Ga", 0.3333, 0.1667, 0.3659], ["Ga", 0.5, 0.5, 0.3659], ["Ga", 0.6667, 0.8333, 0.3659], ["Ga", 0.5, 0.0, 0.3659], ["Ga", 0.6667, 0.3333, 0.3659], ["Ga", 0.8333, 0.6667, 0.3659], ["Ga", 0.8333, 0.1667, 0.3659], ["N", 0.1667, 0.6667, 0.3526], ["N", 0.3333, 1.0, 0.3526], ["N", 0.1667, 0.1667, 0.3526], ["N", 0.3333, 0.5, 0.3526], ["N", 0.5, 0.8333, 0.3526], ["N", 0.5, 0.3333, 0.3526], ["N", 0.6667, 0.6667, 0.3526], ["N", 0.8333, 1.0, 0.3526], ["N", 0.6667, 0.1667, 0.3526], ["N", 0.8333, 0.5, 0.3526], ["N", 0.0, 0.8333, 0.3526], ["N", 1.0, 0.3333, 0.3526], ["H", 0.3333, 1.0, 0.3315], ["H", 0.1667, 0.1667, 0.3315], ["H", 0.3333, 0.5, 0.3315], ["H", 0.5, 0.8333, 0.3315], ["H", 0.6667, 0.6667, 0.3315], ["H", 0.6667, 0.1667, 0.3315], ["H", 0.8333, 0.5, 0.3315], ["H", 0.0, 0.8333, 0.3315], ["H", 1.0, 0.3333, 0.3315], ["Ga", 0.0014, 0.4968, 0.9994], ["Ga", 0.1571, 0.8304, 0.9988], ["Ga", 0.0004, 0.0226, 0.0035], ["Ga", 0.1449, 0.3142, 0.0005], ["Ga", 0.3347, 0.6718, 0.0004], ["Ga", 0.3284, 0.1653, 0.9965], ["Ga", 0.4879, 0.4949, 0.9972], ["Ga", 0.6686, 0.8284, 0.0034], ["Ga", 0.4982, 0.0015, 0.9983], ["Ga", 0.6692, 0.3339, 0.9973], ["Ga", 0.8271, 0.659, 0.0025], ["Ga", 0.8466, 0.1638, 0.0016], ["N", 0.1654, 0.6691, 0.0126], ["N", 0.3302, 0.9983, 0.0117], ["N", 0.1772, 0.1703, 0.0158], ["N", 0.3206, 0.4932, 0.0108], ["N", 0.5025, 0.8373, 0.0136], ["N", 0.4985, 0.3314, 0.0104], ["N", 0.6563, 0.6556, 0.0136], ["N", 0.8245, 0.9928, 0.0172], ["N", 0.6712, 0.1663, 0.0104], ["N", 0.8338, 0.4957, 0.0135], ["N", 0.9936, 0.8399, 0.012], ["N", 0.997, 0.3373, 0.0161], ["Ga", 0.1662, 0.6667, 0.0534], ["Ga", 0.3329, 0.0003, 0.0527], ["Ga", 0.1694, 0.1678, 0.055], ["Ga", 0.3316, 0.4986, 0.0527], ["Ga", 0.5004, 0.8348, 0.054], ["Ga", 0.4994, 0.3327, 0.0521], ["Ga", 0.6647, 0.6645, 0.0541], ["Ga", 0.8323, 0.9994, 0.056], ["Ga", 0.6675, 0.1668, 0.0526], ["Ga", 0.8335, 0.4979, 0.0537], ["Ga", 0.9998, 0.8347, 0.0535], ["Ga", 0.0001, 0.3344, 0.055], ["N", 0.0, 0.5, 0.067], ["N", 0.1667, 0.8333, 0.067], ["N", 0.0, 0.0, 0.067], ["N", 0.1667, 0.3333, 0.067], ["N", 0.3333, 0.6667, 0.067], ["N", 0.3333, 0.1667, 0.067], ["N", 0.5, 0.5, 0.067], ["N", 0.6667, 0.8333, 0.067], ["N", 0.5, 0.0, 0.067], ["N", 0.6667, 0.3333, 0.067], ["N", 0.8333, 0.6667, 0.067], ["N", 0.8333, 0.1667, 0.067], ["Ga", 0.0, 0.5, 0.1076], ["Ga", 0.1667, 0.8333, 0.1076], ["Ga", 0.0, 0.0, 0.1076], ["Ga", 0.1667, 0.3333, 0.1076], ["Ga", 0.3333, 0.6667, 0.1076], ["Ga", 0.3333, 0.1667, 0.1076], ["Ga", 0.5, 0.5, 0.1076], ["Ga", 0.6667, 0.8333, 0.1076], ["Ga", 0.5, 0.0, 0.1076], ["Ga", 0.6667, 0.3333, 0.1076], ["Ga", 0.8333, 0.6667, 0.1076], ["Ga", 0.8333, 0.1667, 0.1076], ["N", 0.1667, 0.6667, 0.1208], ["N", 0.3333, 1.0, 0.1208], ["N", 0.1667, 0.1667, 0.1208], ["N", 0.3333, 0.5, 0.1208], ["N", 0.5, 0.8333, 0.1208], ["N", 0.5, 0.3333, 0.1208], ["N", 0.6667, 0.6667, 0.1208], ["N", 0.8333, 1.0, 0.1208], ["N", 0.6667, 0.1667, 0.1208], ["N", 0.8333, 0.5, 0.1208], ["N", 0.0, 0.8333, 0.1208], ["N", 1.0, 0.3333, 0.1208], ["Ga", 0.1667, 0.6667, 0.1614], ["Ga", 0.3333, 1.0, 0.1614], ["Ga", 0.1667, 0.1667, 0.1614], ["Ga", 0.3333, 0.5, 0.1614], ["Ga", 0.5, 0.8333, 0.1614], ["Ga", 0.5, 0.3333, 0.1614], ["Ga", 0.6667, 0.6667, 0.1614], ["Ga", 0.8333, 1.0, 0.1614], ["Ga", 0.6667, 0.1667, 0.1614], ["Ga", 0.8333, 0.5, 0.1614], ["Ga", 0.0, 0.8333, 0.1614], ["Ga", 1.0, 0.3333, 0.1614], ["N", 0.0, 0.5, 0.1746], ["N", 0.1667, 0.8333, 0.1746], ["N", 0.0, 0.0, 0.1746], ["N", 0.1667, 0.3333, 0.1746], ["N", 0.3333, 0.6667, 0.1746], ["N", 0.3333, 0.1667, 0.1746], ["N", 0.5, 0.5, 0.1746], ["N", 0.6667, 0.8333, 0.1746], ["N", 0.5, 0.0, 0.1746], ["N", 0.6667, 0.3333, 0.1746], ["N", 0.8333, 0.6667, 0.1746], ["N", 0.8333, 0.1667, 0.1746], ["Ga", 0.0, 0.5, 0.2151], ["Ga", 0.1667, 0.8333, 0.2151], ["Ga", 0.0, 0.0, 0.2151], ["Ga", 0.1667, 0.3333, 0.2151], ["Ga", 0.3333, 0.6667, 0.2151], ["Ga", 0.3333, 0.1667, 0.2151], ["Ga", 0.5, 0.5, 0.2151], ["Ga", 0.6667, 0.8333, 0.2151], ["Ga", 0.5, 0.0, 0.2151], ["Ga", 0.6667, 0.3333, 0.2151], ["Ga", 0.8333, 0.6667, 0.2151], ["Ga", 0.8333, 0.1667, 0.2151], ["N", 0.1667, 0.6667, 0.2284], ["N", 0.3333, 1.0, 0.2284], ["N", 0.1667, 0.1667, 0.2284], ["N", 0.3333, 0.5, 0.2284], ["N", 0.5, 0.8333, 0.2284], ["N", 0.5, 0.3333, 0.2284], ["N", 0.6667, 0.6667, 0.2284], ["N", 0.8333, 1.0, 0.2284], ["N", 0.6667, 0.1667, 0.2284], ["N", 0.8333, 0.5, 0.2284], ["N", 0.0, 0.8333, 0.2284], ["N", 1.0, 0.3333, 0.2284], ["H", 0.3333, 1.0, 0.2495], ["H", 0.1667, 0.1667, 0.2495], ["H", 0.3333, 0.5, 0.2495], ["H", 0.5, 0.8333, 0.2495], ["H", 0.6667, 0.6667, 0.2495], ["H", 0.6667, 0.1667, 0.2495], ["H", 0.8333, 0.5, 0.2495], ["H", 0.0, 0.8333, 0.2495], ["H", 1.0, 0.3333, 0.2495], ["O", 0.5121, 0.2585, 0.826], ["N", 0.9701, 0.022, 0.9164], ["O", 0.5349, 0.4013, 0.7814], ["O", 0.7057, 0.8404, 0.9643], ["O", 0.6942, 0.6712, 0.8586], ["Dy", 0.2827, 0.9223, 0.8025], ["O", 0.4199, 0.2029, 0.6717], ["O", 0.0282, 0.9954, 0.7215], ["N", 0.3664, 0.3116, 0.7283], ["O", 0.2995, 0.4595, 0.7661], ["O", 0.9095, 0.7724, 0.7606], ["Ta", 0.3483, 0.3019, 0.7673], ["Dy", 0.9665, 0.6048, 0.7642], ["Dy", 0.0537, 0.3283, 0.7674], ["N", 0.5214, 0.7784, 0.9122], ["Dy", 0.6501, 0.2119, 0.923], ["Dy", 0.0705, 0.1303, 0.8321], ["O", 0.0478, 0.6763, 0.7217], ["N", 0.1288, 0.8189, 0.9588], ["N", 0.1402, 0.2517, 0.6805], ["Dy", 0.9114, 0.4589, 0.7041], ["N", 0.8703, 0.3217, 0.9002], ["O", 0.6957, 0.9533, 0.857], ["Dy", 0.3662, 0.6938, 0.7712], ["N", 0.173, 0.6831, 0.7926], ["Dy", 0.6823, 0.6253, 0.7658], ["Dy", 0.7033, 0.0082, 0.7743], ["N", 0.8473, 0.6901, 0.9106], ["N", 0.2699, 0.127, 0.6186], ["Dy", 0.0216, 0.9971, 0.7699], ["O", 0.1481, 0.5746, 0.6704], ["O", 0.003, 0.6453, 0.8581], ["N", 0.4837, 0.998, 0.9566], ["O", 0.6561, 0.1939, 0.7832], ["O", 0.0219, 0.4763, 0.9618], ["Dy", 0.6536, 0.5116, 0.9377], ["O", 0.5901, 0.3625, 0.8983], ["O", 0.9467, 0.4748, 0.6215], ["O", 0.1086, 0.9553, 0.8147], ["N", 0.5975, 0.7679, 0.6221], ["O", 0.6325, 0.9961, 0.7323], ["Dy", 0.7767, 0.1832, 0.8613], ["Dy", 0.339, 0.5634, 0.9316], ["Dy", 0.2694, 0.4453, 0.7073], ["O", 0.3238, 0.1139, 0.7716], ["O", 0.4553, 0.9253, 0.7773], ["Dy", 0.2376, 0.1044, 0.7], ["O", 0.0447, 0.376, 0.7244], ["O", 0.1504, 0.8742, 0.6729], ["O", 0.3934, 0.717, 0.9636], ["N", 0.6701, 0.6759, 0.7226], ["O", 0.929, 0.4041, 0.7857], ["O", 0.5405, 0.061, 0.6222], ["Dy", 0.4992, 0.0898, 0.7451], ["Ta", 0.6709, 0.3459, 0.8032], ["Dy", 0.9027, 0.7648, 0.7116], ["Dy", 0.4356, 0.1762, 0.8663], ["Dy", 0.7281, 0.2924, 0.6359], ["N", 0.8393, 0.1734, 0.6236], ["Dy", 0.3962, 0.8682, 0.8853], ["O", 0.8287, 0.644, 0.9647], ["Ta", 0.574, 0.8802, 0.9455], ["N", 0.9933, 0.1589, 0.9765], ["Ta", 0.3006, 0.9782, 0.9446], ["O", 0.476, 0.505, 0.9581], ["O", 0.2226, 0.1453, 0.8655], ["O", 0.4545, 0.8413, 0.6707], ["N", 0.1737, 0.355, 0.9139], ["Dy", 0.3721, 0.6417, 0.6446], ["Dy", 0.6707, 0.9704, 0.6442], ["O", 0.8802, 0.718, 0.6189], ["Dy", 0.3479, 0.3189, 0.6436], ["Dy", 0.5798, 0.8046, 0.7061], ["Dy", 0.3358, 0.0067, 0.6424], ["O", 0.9135, 0.1151, 0.7528], ["O", 0.8785, 0.0156, 0.8032], ["Dy", 0.02, 0.6209, 0.9335], ["O", 0.1613, 0.2164, 0.7879], ["N", 0.4629, 0.5407, 0.6722], ["Dy", 0.1979, 0.1649, 0.9118], ["O", 0.7951, 0.5477, 0.799], ["O", 0.8294, 0.2889, 0.674], ["Dy", 0.0247, 0.6832, 0.6443], ["O", 0.818, 0.5916, 0.6753], ["O", 0.0232, 0.3231, 0.8436], ["N", 0.2893, 0.1355, 0.9568], ["N", 0.284, 0.9813, 0.9049], ["Dy", 0.253, 0.779, 0.6999], ["O", 0.2079, 0.8052, 0.6183], ["O", 0.3199, 0.9305, 0.8481], ["Dy", 0.0127, 0.5169, 0.8235], ["Dy", 0.7368, 0.8301, 0.828], ["Dy", 0.778, 0.8565, 0.891], ["Dy", 0.7767, 0.5448, 0.8724], ["Dy", 0.9513, 0.2083, 0.9337], ["O", 0.6082, 0.769, 0.7865], ["Dy", 0.0986, 0.8809, 0.8621], ["O", 0.3576, 0.6831, 0.7258], ["O", 0.5684, 0.0956, 0.8825], ["O", 0.7752, 0.3596, 0.8372], ["Dy", 0.9334, 0.1276, 0.7057], ["Dy", 0.0881, 0.4392, 0.8842], ["O", 0.772, 0.9464, 0.6818], ["Dy", 0.5951, 0.4628, 0.7045], ["O", 0.2072, 0.6485, 0.9058], ["O", 0.6731, 0.3456, 0.9585], ["N", 0.2345, 0.4277, 0.6209], ["O", 0.7221, 0.0571, 0.9313], ["Dy", 0.935, 0.8621, 0.9482], ["N", 0.7601, 0.4649, 0.7339], ["O", 0.3287, 0.9831, 0.7191], ["Dy", 0.6809, 0.629, 0.641], ["N", 0.5982, 0.4308, 0.6156], ["O", 0.9335, 0.934, 0.856], ["Dy", 0.0393, 0.3425, 0.6468]]}, "structure_after_r2scan": {"lattice_angstrom": [[9.567, 5.524, 0.0], [-9.567, 5.524, 0.0], [0.0, 0.0, 48.289]], "sites_fractional": [["Ga", 0.9893, 0.4912, 0.5825], ["Ga", 0.1751, 0.8326, 0.5814], ["Ga", 0.0046, 0.0049, 0.5769], ["Ga", 0.1781, 0.3487, 0.5842], ["Ga", 0.3337, 0.6652, 0.5752], ["Ga", 0.3214, 0.1603, 0.582], ["Ga", 0.5095, 0.4916, 0.5824], ["Ga", 0.6548, 0.819, 0.5846], ["Ga", 0.508, 0.014, 0.5827], ["Ga", 0.6523, 0.3507, 0.5804], ["Ga", 0.8415, 0.6751, 0.5814], ["Ga", 0.8382, 0.1677, 0.5847], ["N", 0.1607, 0.6577, 0.5678], ["N", 0.3372, 0.9994, 0.5679], ["N", 0.1629, 0.1759, 0.5671], ["N", 0.3474, 0.5054, 0.5671], ["N", 0.5003, 0.8404, 0.5687], ["N", 0.4833, 0.3226, 0.5648], ["N", 0.6701, 0.6654, 0.5682], ["N", 0.8273, 0.9926, 0.57], ["N", 0.6731, 0.1819, 0.5699], ["N", 0.8321, 0.5048, 0.5678], ["N", 0.0104, 0.8395, 0.5678], ["N", 0.0032, 0.3341, 0.569], ["Ga", 0.1642, 0.665, 0.527], ["Ga", 0.3348, 0.0008, 0.5278], ["Ga", 0.1677, 0.1695, 0.5271], ["Ga", 0.3352, 0.4985, 0.527], ["Ga", 0.5018, 0.8364, 0.5275], ["Ga", 0.4979, 0.332, 0.526], ["Ga", 0.6666, 0.6663, 0.5279], ["Ga", 0.8313, 0.9992, 0.5282], ["Ga", 0.6682, 0.1698, 0.5286], ["Ga", 0.8332, 0.5004, 0.5275], ["Ga", 0.0013, 0.8335, 0.527], ["Ga", 0.0009, 0.3332, 0.5285], ["N", 0.0, 0.5, 0.514], ["N", 0.1667, 0.8333, 0.514], ["N", 0.0, 0.0, 0.514], ["N", 0.1667, 0.3333, 0.514], ["N", 0.3333, 0.6667, 0.514], ["N", 0.3333, 0.1667, 0.514], ["N", 0.5, 0.5, 0.514], ["N", 0.6667, 0.8333, 0.514], ["N", 0.5, 0.0, 0.514], ["N", 0.6667, 0.3333, 0.514], ["N", 0.8333, 0.6667, 0.514], ["N", 0.8333, 0.1667, 0.514], ["Ga", 0.0, 0.5, 0.4735], ["Ga", 0.1667, 0.8333, 0.4735], ["Ga", 0.0, 0.0, 0.4735], ["Ga", 0.1667, 0.3333, 0.4735], ["Ga", 0.3333, 0.6667, 0.4735], ["Ga", 0.3333, 0.1667, 0.4735], ["Ga", 0.5, 0.5, 0.4735], ["Ga", 0.6667, 0.8333, 0.4735], ["Ga", 0.5, 0.0, 0.4735], ["Ga", 0.6667, 0.3333, 0.4735], ["Ga", 0.8333, 0.6667, 0.4735], ["Ga", 0.8333, 0.1667, 0.4735], ["N", 0.1667, 0.6667, 0.4602], ["N", 0.3333, 1.0, 0.4602], ["N", 0.1667, 0.1667, 0.4602], ["N", 0.3333, 0.5, 0.4602], ["N", 0.5, 0.8333, 0.4602], ["N", 0.5, 0.3333, 0.4602], ["N", 0.6667, 0.6667, 0.4602], ["N", 0.8333, 1.0, 0.4602], ["N", 0.6667, 0.1667, 0.4602], ["N", 0.8333, 0.5, 0.4602], ["N", 0.0, 0.8333, 0.4602], ["N", 1.0, 0.3333, 0.4602], ["Ga", 0.1667, 0.6667, 0.4197], ["Ga", 0.3333, 1.0, 0.4197], ["Ga", 0.1667, 0.1667, 0.4197], ["Ga", 0.3333, 0.5, 0.4197], ["Ga", 0.5, 0.8333, 0.4197], ["Ga", 0.5, 0.3333, 0.4197], ["Ga", 0.6667, 0.6667, 0.4197], ["Ga", 0.8333, 1.0, 0.4197], ["Ga", 0.6667, 0.1667, 0.4197], ["Ga", 0.8333, 0.5, 0.4197], ["Ga", 0.0, 0.8333, 0.4197], ["Ga", 1.0, 0.3333, 0.4197], ["N", 0.0, 0.5, 0.4064], ["N", 0.1667, 0.8333, 0.4064], ["N", 0.0, 0.0, 0.4064], ["N", 0.1667, 0.3333, 0.4064], ["N", 0.3333, 0.6667, 0.4064], ["N", 0.3333, 0.1667, 0.4064], ["N", 0.5, 0.5, 0.4064], ["N", 0.6667, 0.8333, 0.4064], ["N", 0.5, 0.0, 0.4064], ["N", 0.6667, 0.3333, 0.4064], ["N", 0.8333, 0.6667, 0.4064], ["N", 0.8333, 0.1667, 0.4064], ["Ga", 0.0, 0.5, 0.3659], ["Ga", 0.1667, 0.8333, 0.3659], ["Ga", 0.0, 0.0, 0.3659], ["Ga", 0.1667, 0.3333, 0.3659], ["Ga", 0.3333, 0.6667, 0.3659], ["Ga", 0.3333, 0.1667, 0.3659], ["Ga", 0.5, 0.5, 0.3659], ["Ga", 0.6667, 0.8333, 0.3659], ["Ga", 0.5, 0.0, 0.3659], ["Ga", 0.6667, 0.3333, 0.3659], ["Ga", 0.8333, 0.6667, 0.3659], ["Ga", 0.8333, 0.1667, 0.3659], ["N", 0.1667, 0.6667, 0.3526], ["N", 0.3333, 1.0, 0.3526], ["N", 0.1667, 0.1667, 0.3526], ["N", 0.3333, 0.5, 0.3526], ["N", 0.5, 0.8333, 0.3526], ["N", 0.5, 0.3333, 0.3526], ["N", 0.6667, 0.6667, 0.3526], ["N", 0.8333, 1.0, 0.3526], ["N", 0.6667, 0.1667, 0.3526], ["N", 0.8333, 0.5, 0.3526], ["N", 0.0, 0.8333, 0.3526], ["N", 1.0, 0.3333, 0.3526], ["H", 0.3333, 1.0, 0.3315], ["H", 0.1667, 0.1667, 0.3315], ["H", 0.3333, 0.5, 0.3315], ["H", 0.5, 0.8333, 0.3315], ["H", 0.6667, 0.6667, 0.3315], ["H", 0.6667, 0.1667, 0.3315], ["H", 0.8333, 0.5, 0.3315], ["H", 0.0, 0.8333, 0.3315], ["H", 1.0, 0.3333, 0.3315], ["Ga", 0.0031, 0.4978, 0.9992], ["Ga", 0.1586, 0.8297, 0.9983], ["Ga", 0.0014, 0.0237, 0.0027], ["Ga", 0.1464, 0.3152, 0.0002], ["Ga", 0.3358, 0.6716, 0.0], ["Ga", 0.3293, 0.1651, 0.996], ["Ga", 0.4905, 0.4957, 0.997], ["Ga", 0.6707, 0.8293, 0.0034], ["Ga", 0.5011, 0.0017, 0.9982], ["Ga", 0.6709, 0.3338, 0.9971], ["Ga", 0.8274, 0.6589, 0.0023], ["Ga", 0.8493, 0.1656, 0.0013], ["N", 0.1672, 0.6694, 0.0125], ["N", 0.3319, 0.9984, 0.0114], ["N", 0.1784, 0.1705, 0.0155], ["N", 0.3231, 0.4938, 0.0107], ["N", 0.504, 0.8371, 0.0134], ["N", 0.5001, 0.3314, 0.0102], ["N", 0.6577, 0.6562, 0.0137], ["N", 0.8267, 0.9942, 0.0171], ["N", 0.6731, 0.1668, 0.0105], ["N", 0.8352, 0.4963, 0.0133], ["N", 0.9948, 0.8404, 0.0113], ["N", 0.999, 0.3386, 0.0161], ["Ga", 0.1663, 0.6667, 0.0532], ["Ga", 0.333, 0.0004, 0.0525], ["Ga", 0.1696, 0.1679, 0.0547], ["Ga", 0.3316, 0.4984, 0.0525], ["Ga", 0.5005, 0.8348, 0.0538], ["Ga", 0.4994, 0.3327, 0.0519], ["Ga", 0.6647, 0.6644, 0.0541], ["Ga", 0.8325, 0.9997, 0.0559], ["Ga", 0.6678, 0.1669, 0.0525], ["Ga", 0.8336, 0.4979, 0.0535], ["Ga", 0.9999, 0.8351, 0.0531], ["Ga", 0.0003, 0.3346, 0.055], ["N", 0.0, 0.5, 0.067], ["N", 0.1667, 0.8333, 0.067], ["N", 0.0, 0.0, 0.067], ["N", 0.1667, 0.3333, 0.067], ["N", 0.3333, 0.6667, 0.067], ["N", 0.3333, 0.1667, 0.067], ["N", 0.5, 0.5, 0.067], ["N", 0.6667, 0.8333, 0.067], ["N", 0.5, 0.0, 0.067], ["N", 0.6667, 0.3333, 0.067], ["N", 0.8333, 0.6667, 0.067], ["N", 0.8333, 0.1667, 0.067], ["Ga", 0.0, 0.5, 0.1076], ["Ga", 0.1667, 0.8333, 0.1076], ["Ga", 0.0, 0.0, 0.1076], ["Ga", 0.1667, 0.3333, 0.1076], ["Ga", 0.3333, 0.6667, 0.1076], ["Ga", 0.3333, 0.1667, 0.1076], ["Ga", 0.5, 0.5, 0.1076], ["Ga", 0.6667, 0.8333, 0.1076], ["Ga", 0.5, 0.0, 0.1076], ["Ga", 0.6667, 0.3333, 0.1076], ["Ga", 0.8333, 0.6667, 0.1076], ["Ga", 0.8333, 0.1667, 0.1076], ["N", 0.1667, 0.6667, 0.1208], ["N", 0.3333, 1.0, 0.1208], ["N", 0.1667, 0.1667, 0.1208], ["N", 0.3333, 0.5, 0.1208], ["N", 0.5, 0.8333, 0.1208], ["N", 0.5, 0.3333, 0.1208], ["N", 0.6667, 0.6667, 0.1208], ["N", 0.8333, 1.0, 0.1208], ["N", 0.6667, 0.1667, 0.1208], ["N", 0.8333, 0.5, 0.1208], ["N", 0.0, 0.8333, 0.1208], ["N", 1.0, 0.3333, 0.1208], ["Ga", 0.1667, 0.6667, 0.1614], ["Ga", 0.3333, 1.0, 0.1614], ["Ga", 0.1667, 0.1667, 0.1614], ["Ga", 0.3333, 0.5, 0.1614], ["Ga", 0.5, 0.8333, 0.1614], ["Ga", 0.5, 0.3333, 0.1614], ["Ga", 0.6667, 0.6667, 0.1614], ["Ga", 0.8333, 1.0, 0.1614], ["Ga", 0.6667, 0.1667, 0.1614], ["Ga", 0.8333, 0.5, 0.1614], ["Ga", 0.0, 0.8333, 0.1614], ["Ga", 1.0, 0.3333, 0.1614], ["N", 0.0, 0.5, 0.1746], ["N", 0.1667, 0.8333, 0.1746], ["N", 0.0, 0.0, 0.1746], ["N", 0.1667, 0.3333, 0.1746], ["N", 0.3333, 0.6667, 0.1746], ["N", 0.3333, 0.1667, 0.1746], ["N", 0.5, 0.5, 0.1746], ["N", 0.6667, 0.8333, 0.1746], ["N", 0.5, 0.0, 0.1746], ["N", 0.6667, 0.3333, 0.1746], ["N", 0.8333, 0.6667, 0.1746], ["N", 0.8333, 0.1667, 0.1746], ["Ga", 0.0, 0.5, 0.2151], ["Ga", 0.1667, 0.8333, 0.2151], ["Ga", 0.0, 0.0, 0.2151], ["Ga", 0.1667, 0.3333, 0.2151], ["Ga", 0.3333, 0.6667, 0.2151], ["Ga", 0.3333, 0.1667, 0.2151], ["Ga", 0.5, 0.5, 0.2151], ["Ga", 0.6667, 0.8333, 0.2151], ["Ga", 0.5, 0.0, 0.2151], ["Ga", 0.6667, 0.3333, 0.2151], ["Ga", 0.8333, 0.6667, 0.2151], ["Ga", 0.8333, 0.1667, 0.2151], ["N", 0.1667, 0.6667, 0.2284], ["N", 0.3333, 1.0, 0.2284], ["N", 0.1667, 0.1667, 0.2284], ["N", 0.3333, 0.5, 0.2284], ["N", 0.5, 0.8333, 0.2284], ["N", 0.5, 0.3333, 0.2284], ["N", 0.6667, 0.6667, 0.2284], ["N", 0.8333, 1.0, 0.2284], ["N", 0.6667, 0.1667, 0.2284], ["N", 0.8333, 0.5, 0.2284], ["N", 0.0, 0.8333, 0.2284], ["N", 1.0, 0.3333, 0.2284], ["H", 0.3333, 1.0, 0.2495], ["H", 0.1667, 0.1667, 0.2495], ["H", 0.3333, 0.5, 0.2495], ["H", 0.5, 0.8333, 0.2495], ["H", 0.6667, 0.6667, 0.2495], ["H", 0.6667, 0.1667, 0.2495], ["H", 0.8333, 0.5, 0.2495], ["H", 0.0, 0.8333, 0.2495], ["H", 1.0, 0.3333, 0.2495], ["O", 0.5156, 0.2506, 0.8253], ["N", 0.9772, 0.0179, 0.9159], ["O", 0.5356, 0.3901, 0.7804], ["O", 0.7095, 0.8416, 0.9647], ["O", 0.6945, 0.6668, 0.8594], ["Dy", 0.284, 0.9136, 0.8023], ["O", 0.4135, 0.1929, 0.6709], ["O", 0.0251, 0.9869, 0.7212], ["N", 0.3674, 0.3001, 0.7277], ["O", 0.2984, 0.449, 0.7643], ["O", 0.9075, 0.7639, 0.7605], ["Ta", 0.3484, 0.2909, 0.7667], ["Dy", 0.9644, 0.596, 0.7639], ["Dy", 0.0524, 0.3205, 0.7676], ["N", 0.527, 0.7774, 0.9121], ["Dy", 0.6582, 0.2105, 0.9221], ["Dy", 0.0725, 0.1227, 0.8318], ["O", 0.048, 0.6714, 0.7214], ["N", 0.134, 0.8166, 0.9581], ["N", 0.1408, 0.2464, 0.6803], ["Dy", 0.9154, 0.4534, 0.7038], ["N", 0.8762, 0.316, 0.8994], ["O", 0.695, 0.9459, 0.8567], ["Dy", 0.367, 0.6847, 0.7705], ["N", 0.1739, 0.6726, 0.7923], ["Dy", 0.6812, 0.6174, 0.7663], ["Dy", 0.702, 0.9978, 0.7742], ["N", 0.8556, 0.6887, 0.9103], ["N", 0.2664, 0.1223, 0.6183], ["Dy", 0.0219, 0.9899, 0.7698], ["O", 0.1371, 0.5693, 0.6697], ["O", 0.0011, 0.6424, 0.8566], ["N", 0.4886, 0.9961, 0.9567], ["O", 0.6563, 0.1826, 0.7826], ["O", 0.0249, 0.4796, 0.9616], ["Dy", 0.656, 0.5054, 0.9375], ["O", 0.597, 0.3589, 0.8977], ["O", 0.9416, 0.4676, 0.621], ["O", 0.1106, 0.9483, 0.8147], ["N", 0.5936, 0.7627, 0.6221], ["O", 0.6312, 0.9841, 0.7322], ["Dy", 0.7819, 0.1787, 0.8606], ["Dy", 0.3451, 0.5625, 0.931], ["Dy", 0.272, 0.436, 0.7088], ["O", 0.3197, 0.1007, 0.7708], ["O", 0.4538, 0.9154, 0.7764], ["Dy", 0.2358, 0.0934, 0.7], ["O", 0.0443, 0.369, 0.7246], ["O", 0.1481, 0.8688, 0.6728], ["O", 0.3936, 0.7132, 0.9633], ["N", 0.667, 0.6662, 0.723], ["O", 0.9224, 0.3937, 0.7857], ["O", 0.5375, 0.0549, 0.622], ["Dy", 0.4988, 0.0786, 0.7449], ["Ta", 0.6752, 0.3373, 0.8025], ["Dy", 0.9013, 0.7563, 0.712], ["Dy", 0.4409, 0.1724, 0.8657], ["Dy", 0.7289, 0.2851, 0.6355], ["N", 0.8381, 0.1665, 0.6235], ["Dy", 0.4031, 0.8662, 0.8845], ["O", 0.8247, 0.6407, 0.9647], ["Ta", 0.5771, 0.878, 0.9454], ["N", 0.9957, 0.1618, 0.9763], ["Ta", 0.3074, 0.9784, 0.9445], ["O", 0.481, 0.5041, 0.9578], ["O", 0.2247, 0.1356, 0.8652], ["O", 0.4511, 0.8333, 0.6705], ["N", 0.1779, 0.3493, 0.9134], ["Dy", 0.3706, 0.6342, 0.6453], ["Dy", 0.6653, 0.9629, 0.6447], ["O", 0.8757, 0.7104, 0.619], ["Dy", 0.3396, 0.3102, 0.6444], ["Dy", 0.5768, 0.7936, 0.7055], ["Dy", 0.3319, 0.0016, 0.6421], ["O", 0.9143, 0.1081, 0.7528], ["O", 0.8805, 0.0066, 0.803], ["Dy", 0.0311, 0.6215, 0.932], ["O", 0.1622, 0.209, 0.7877], ["N", 0.4609, 0.5373, 0.6727], ["Dy", 0.2035, 0.1613, 0.9113], ["O", 0.795, 0.5395, 0.7986], ["O", 0.8275, 0.2834, 0.6736], ["Dy", 0.0212, 0.6767, 0.6445], ["O", 0.8131, 0.5851, 0.6753], ["O", 0.0234, 0.3135, 0.8433], ["N", 0.2925, 0.1347, 0.9562], ["N", 0.2955, 0.9795, 0.905], ["Dy", 0.2519, 0.772, 0.6994], ["O", 0.2016, 0.8006, 0.618], ["O", 0.3248, 0.9287, 0.8476], ["Dy", 0.0123, 0.5087, 0.8234], ["Dy", 0.7365, 0.8236, 0.8282], ["Dy", 0.7827, 0.8522, 0.8908], ["Dy", 0.7802, 0.5428, 0.8724], ["Dy", 0.9557, 0.1993, 0.9329], ["O", 0.6066, 0.7608, 0.7866], ["Dy", 0.1011, 0.8761, 0.8608], ["O", 0.355, 0.6754, 0.7253], ["O", 0.5743, 0.0928, 0.882], ["O", 0.7778, 0.3517, 0.8368], ["Dy", 0.9327, 0.1186, 0.7058], ["Dy", 0.0933, 0.4322, 0.8836], ["O", 0.7692, 0.9393, 0.6817], ["Dy", 0.5995, 0.4578, 0.7046], ["O", 0.2128, 0.6428, 0.9048], ["O", 0.6748, 0.3413, 0.9583], ["N", 0.2314, 0.423, 0.6208], ["O", 0.726, 0.0533, 0.9307], ["Dy", 0.94, 0.8541, 0.9477], ["N", 0.7646, 0.4623, 0.7336], ["O", 0.3302, 0.975, 0.7183], ["Dy", 0.6772, 0.6214, 0.6414], ["N", 0.5933, 0.4282, 0.6153], ["O", 0.934, 0.9269, 0.8555], ["Dy", 0.0369, 0.3363, 0.6471]]}, "definitions": "The barrier for holes is the channel's valence edge less the insulator's, and that for electrons is the insulator's conduction edge less the channel's. By our own rule, the glass's valence edge passes over one filled level for every 20 anions, which in oxides usually puts it 0.2 to 0.7 eV under the highest, and with nitrogen can put it further. Its conduction edge passes over up to as many empty levels that are spread over fewer than ten atoms.", "run_times": ["r²SCAN and HSE06 on the channel's crystal in our DFT code (4 atoms): 11 s on 16 vCPUs (Intel Xeon).", "melt, quench and vibrations of the glass with PET-MAD, 6 runs (98 atoms): 1,580 to 2,292 s each on 4 vCPUs (AMD EPYC).", "r²SCAN relaxation of the glass in our DFT code, 6 runs (98 atoms): 202 to 659 s each on 16 vCPUs (AMD EPYC, Intel Xeon).", "levels of the glass in our DFT code, once with HSE06 and twice with dielectric-dependent PBE0, 6 runs (98 atoms): 335 to 746 s each on 16 vCPUs (AMD EPYC, Intel Xeon).", "melt and quench of the insulator on the channel with PET-MAD, 10 runs (283 atoms): 900 to 1,745 s each on 16 vCPUs (AMD EPYC, Intel Xeon).", "r²SCAN relaxation of the stack in our DFT code, 10 runs (373 atoms): 430 to 2,087 s each on 16 vCPUs (AMD EPYC, Intel Xeon)."]}